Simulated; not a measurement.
{"formula": "YAl7N8", "space_group": "Cm", "property": "point defect", "of": {"defect": "Y vacancy"}, "method": {"name": "HSE06 supercell at one k-point, with the atoms held where r²SCAN left them after a search in PBEsol, and corrected for its size", "program": "VASP 6.6.1, with our DFT code for the band gap and the permittivities, and pydefect 0.10.1 for the correction", "known_error": "This sort of defect wasn't checked systematically, but donors' levels deeper than 0.1 eV were 0.3 eV from measured ones on average, and anion vacancies' 0.5 eV; it binds localised holes less deeply than our study in r²SCAN, by up to 2 eV in the widest gaps."}, "notes": ["Charges from +3 to −3 were calculated, in a supercell of 64 atoms whose images lie 9.8 Å apart. There, at one mean-value k-point, away from Γ, VASP relaxed 45 defect structures with PBEsol, and then, with r²SCAN, the best at each charge that the defect held. A relaxation stops, often at its first step in the second functional, once it is predicted to gain under 4 meV more in the first or 8 meV in the second, and that gain is counted. One that runs out of steps may have up to 50 meV left. The size correction (after Kumagai and Oba) uses a static permittivity of 8.8 to 10.2 by axis.", "At a charge of −1 or above, the vacancy's holes can bond the anions around it in many ways. So further starting structures brought those anions together, or moved one towards the empty site. The most promising new structures, if any, were also relaxed in r²SCAN, and count where it finds them clearly lower. A still lower one isn't ruled out.", "Each charge's spin was chosen at a k-point that splits degenerate levels, and in PBEsol unless another came close there, so a higher one may be the true one. Only the nearest neighbours are listed, so longer bonds may be left out.", "The remaining notes are on the crystal's structure and ground state.", "The gap in r²SCAN is typically 20 to 30% too narrow, by our tests."], "caution": "Some of these results are doubtful; see the notes after them.", "structure": {"cell": {"a": 10.182, "b": 6.377, "c": 7.505, "beta": 132.21}, "sites": [["Y", "2a", 0, 0, 0], ["Al", "2a", 0.0957, 0, 0.6747], ["Al", "2a", 0.5066, 0, 0.017], ["Al", "2a", 0.5782, 0, 0.6701], ["Al", "4b", 0.2526, 0.2555, 0.5069], ["Al", "4b", 0.3453, 0.2474, 0.1841], ["N", "2a", 0.219, 0, 0.0078], ["N", "2a", 0.285, 0, 0.6752], ["N", "2a", 0.7011, 0, 0.0124], ["N", "2a", 0.7467, 0, 0.6391], ["N", "4b", 0.0348, 0.2706, 0.1953], ["N", "4b", 0.4445, 0.2547, 0.5126]], "relaxed_in": "r²SCAN", "starting_structure": "an ordered model of a disordered alloy, made by putting other elements into a structure from the Materials Project or the Crystallography Open Database and relaxing it with the learned potential PET-OMat"}, "values": {"host_band_gap_eV": 4.53, "stable_charges": null, "transition_levels": [{"charges": "+3/0", "above_valence_band_eV": null, "below_conduction_band_eV": null}, {"charges": "0/-1", "above_valence_band_eV": null, "below_conduction_band_eV": null}, {"charges": "-1/-2", "above_valence_band_eV": 2.37, "below_conduction_band_eV": 2.16}, {"charges": "-2/-3", "above_valence_band_eV": null, "below_conduction_band_eV": null}]}, "ground_state": {"method": "r²SCAN", "program": "our DFT code", "energy_above_hull_meV_per_atom": 152, "magnetic_order": "none"}, "notes_on_the_results": {"notes": ["VASP then ran HSE06 on eight of the defect's structures and on the perfect cell, with the atoms held. Those are the states that were stable in r²SCAN or might become so, and the hybrid hasn't tested any other charge. The valence-band top is the perfect cell's highest level, moved by r²SCAN's step from its k-point to the true top, and the gap of 4.5 eV is HSE06's by our DFT code.", "The study in r²SCAN has these doubts. The closed shell at a charge of +1 came out unstable beside a stable open one, from whose structure it wasn't started. So a lower form or spin of it may have been missed, and its energy and levels aren't settled. With the Fermi level at the conduction-band bottom, Al on Y's site and a distant vacancy of Al together may cost less, so there this vacancy may turn into such a pair. By this method a hole also traps itself in the perfect crystal, by 0.49 eV, so no more than the rest of its depth binds it to the defect. The hybrid ran only on its structures, so a level beside a charge of +1 isn't settled here either.", "A hybrid can put a charge's structures and spins in another order than r²SCAN does, and tends to favour bonds between anions. So any other one that r²SCAN had relaxed was to be repeated too, if by r²SCAN's differences of energy it would come within 0.2 eV of being stable in HSE06, or within 0.8 eV where it has more such bonds than r²SCAN's choice. That added two runs, at a charge of +3 and 0, but none of them changes the stable states.", "The level (−1/−2) lies 2.37 eV above the valence-band top and 2.16 eV below the conduction-band bottom.", "At a charge of −3, its 4 nearest N (at first 2.13 to 2.19 Å away) move about 0.05 Å inwards. At a charge of −2, with one unpaired electron and 72% of the atoms' spin on one N, its 4 nearest N (at first 2.13 to 2.19 Å away) move about 0.05 Å inwards. At a charge of −1, with two unpaired electrons and 81% of the atoms' spin on three N, its 4 nearest N (at first 2.13 to 2.19 Å away) move about 0.1 Å inwards. At a charge of 0, with three unpaired electrons and 82% of the atoms' spin on four N, its 4 nearest N (at first 2.13 to 2.19 Å away) move about 0.1 Å inwards. At a charge of +3, one N atom nearby moves 2.3 Å, into the empty site, and then has 2 N at 1.29 to 1.41 Å.", "At a charge of +3, HSE06 leaves a force of 1.2 eV/Å, net of any in the perfect cell, on an atom, so that state might gain up to some tenths of an eV by relaxing.", "HSE06 often makes so wide a gap too narrow, by a few tenths of an eV or, in the widest, by over 2 eV, so levels may lie further from one edge or both than is given, and one just inside the true gap may be missed.", "Separate calculations, on this crystal or similar ones, suggest that, at a charge of +3, +2, +1, 0, −1, −2 or −3, the vacancy may have a lower structure than this search found. So the values that this is estimated to change most aren't given, and others may be off by some tenths of an eV. The other values and notes are for the structures that were found, which may persist behind a barrier that wasn't calculated."]}, "run_times": {"this_property": ["Our DFT code, r²SCAN single point (16 atoms, 45 k-points): 6 s on 4 vCPUs (AMD EPYC).", "Our DFT code, HSE06 single point with band energies (16 atoms, 3×3×3 k-mesh, bands at 1 k-point): 25 s on 16 vCPUs (AMD EPYC).", "Our DFT code, r²SCAN single point with band energies (16 atoms, 108 k-points, bands at 4 k-points): 12 s on 4 vCPUs (AMD EPYC).", "Our DFT code, r²SCAN DFPT Γ-point phonons, permittivity and Born charges with their ground state (16 atoms, 45 k-points, further k-points of its own for the field's response): 26 s on 16 vCPUs (AMD EPYC).", "pydefect, finite-size charge corrections, 65 runs: 2 to 3 s each on 4 vCPUs, summing to 2.4 min.", "Its runs, timed or not, include those on the perfect crystal, and the semilocal search for the defect's structures."]}}